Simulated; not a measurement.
{"formula": "Li5SbO4", "space_group": "P2_1/m", "property": "effective masses", "method": {"name": "r²SCAN without spin–orbit coupling or phonons, as the bare bands' conductivity masses, averaged over each edge's carriers at 300 K", "program": "The DFT code and BoltzTraP2 26.3.1", "known_error": "In our tests against HSE06 with spin–orbit coupling, r²SCAN's mean masses were 8% off for the electrons of 12 semiconductors and 13% off for the holes of nine, which were mostly too light."}, "notes": ["A carrier's mass is the harmonic mean over directions.", "The distance to the next band is the least at one k-point, among the states within 0.1 eV of the edge.", "Coordinates of k are in the reciprocal axes of the conventional cell.", "The remaining notes are on the crystal's structure and ground state.", "The gap in r²SCAN is typically 20 to 30% too narrow, by our tests."], "values": {"electron_mass_mₑ": 1.1, "electron_masses_by_direction_mₑ": {"at 5° from c": 0.77, "along b": 1.4, "at 5° from the normal to the bc plane": 1.7}, "electron_density_of_states_mass_mₑ": 1.2, "effective_density_of_conduction_states_at_300_K_per_cm3": 3.3e+19, "conduction_bottom_at": "Γ", "distance_to_the_next_conduction_band_eV": 0.6, "hole_mass_mₑ": 2.3, "hole_masses_by_direction_mₑ": {"at 14° from a": 1.0, "at 14° from the normal to the ab plane": 6.8, "along b": 6.9}, "hole_density_of_states_mass_mₑ": 3.7, "effective_density_of_valence_states_at_300_K_per_cm3": 1.8e+20, "valence_top_at": "zone-boundary point k = (0.5, 0, −0.5)", "distance_to_the_next_valence_band_eV": 0.27}, "structure": {"cell": {"a": 5.016, "b": 5.92, "c": 7.692, "beta": 102.85}, "sites": [["Li", "2e", 0.171, 0.25, 0.2158], ["Li", "4f", 0.2601, 0.0118, 0.5347], ["Li", "4f", 0.3287, 0.5183, 0.8909], ["Sb", "2e", 0.8298, 0.25, 0.7837], ["O", "2e", 0.3918, 0.25, 0.0491], ["O", "2e", 0.5398, 0.25, 0.5602], ["O", "4f", 0.0176, 0.5025, 0.6993]], "relaxed_in": "r²SCAN", "starting_structure": "a calculated one from the Alexandria database"}, "ground_state": {"method": "r²SCAN", "program": "dft", "energy_above_hull_meV_per_atom": 72, "magnetic_order": "none"}, "run_times": {"this_property": ["r²SCAN single point with band energies, 5 runs (20 atoms, 40 k-points): from 11 s (bands at 74 k-points) to 16 s (bands at 252 k-points) on 16 vCPUs (Intel Xeon), summing to 67 s.", "BoltzTraP2, band interpolation and Boltzmann transport (20 atoms, 4 bands, 584 irreducible k-points): 9 s on 4 vCPUs (AMD EPYC).", "Together these used 18 vCPU-minutes."]}}